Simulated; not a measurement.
{"formula": "Cs2KFe(CN)6", "space_group": "P2_1/c", "property": "magnetic ground state among collinear orders", "method": {"name": "r²SCAN", "program": "dft", "known_error": "On insulators without a U in our tests, it told rightly whether a magnet has a net moment or is an antiferromagnet in 124 of 135, missed measured ordered moments by 0.4 μB on average, and gave an order to 9 of 22 that really have none. Its competing phases and elements may have used one too. Put on one zero, their energies agreed within 0.13 meV per atom in nine of ten, but about one magnetic run in fifty ended in another state."}, "notes": ["The moments are spins alone, and a site's is that within a sphere whose radius is about 0.4 of its atom's shortest bond."], "caution": "Some of these results are doubtful; see the notes after them.", "structure": {"cell": {"a": 7.738, "b": 8.145, "c": 13.325, "beta": 124.08}, "sites": [["Cs", "4e", 0.224, 0.0669, 0.7478], ["K", "2a", 0, 0, 0], ["Fe", "2d", 0.5, 0, 0.5], ["C", "4e", 0.2652, 0.1288, 0.4646], ["C", "4e", 0.3286, 0.6915, 0.9587], ["C", "4e", 0.411, 0.0284, 0.3352], ["N", "4e", 0.1212, 0.2069, 0.4417], ["N", "4e", 0.2228, 0.6928, 0.4315], ["N", "4e", 0.3581, 0.0474, 0.2351]], "relaxed_in": "r²SCAN", "starting_structure": "a measured one from the Crystallography Open Database"}, "values": {"magnetic_order": "ferromagnetic", "kind_of_order_is_decided_in_this_method": false, "net_moment_μB_per_formula_unit": 1.0, "magnetisation_T": 0.034, "site_moments_μB": {"Fe": 0.88}, "list_of_orders": [{"order": "parallel spins", "energy_meV_per_magnetic_atom": 0}, {"order": "spins opposed in none of the Fe–Fe pairs at 7.74 Å and half at 7.81 Å", "energy_meV_per_magnetic_atom": 0.0}, {"order": "spins opposed in all of the Fe–Fe pairs at 7.74 Å and all at 7.81 Å", "energy_meV_per_magnetic_atom": 0.0}, {"order": "spins opposed in all of the Fe–Fe pairs at 7.74 Å and half at 7.81 Å", "energy_meV_per_magnetic_atom": 0.1}]}, "ground_state": {"method": "r²SCAN", "program": "dft", "energy_above_hull_meV_per_atom": 93}, "notes_on_the_results": {"notes": ["By their coarse meshes of k-points, the list's energies can be several meV off.", "The magnetic order is undecided, since the lowest states are too close to rank with confidence. One of them has opposed spins and no net moment, and the values are for another. The spins lie 7.7 Å or more apart and hardly couple, so they would be paramagnetic at all but the lowest temperatures.", "This is the lowest state found from seven collinear starts. The list's distances and energies, per Fe, are from rougher runs with fewer k-points, on the structure relaxed from parallel spins. The list leaves out further states, from +0.1 up.", "Without a U, the gap in r²SCAN of a compound with moments on an open d shell can be several times too narrow."]}}